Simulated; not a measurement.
{"step": "cyclo[CH2CH2CH2CH2CH2]* → cyclo[CH2CH2CH2CH2CH]* + H*", "face": "ScSi(010)", "about": "Part of a network of reactions for the thermal atomic layer deposition of ScSi on itself. The slab was cut from the crystal at rev-vdW-DF2's lattice (a = 3.975, b = 9.870, c = 3.658 Å), and is 7.6 Å thick, with its lowest 50% of atoms held and Sc and Si outermost. In rev-vdW-DF2 it had the lowest surface energy of 26 endings of 9 low-index faces that aren't polar, each in its smallest cell, at chemical potentials midway between those of the film's equilibria with its two neighbouring solids. In rev-vdW-DF2's tests of this slab with Cl, CO and an adatom, a finer k-mesh than the energies' moved an energy of adsorption by up to 0.01 eV (0.6%), a wider cell (where the site was the same) by 0.007 eV (0.3%), and more held layers by 0.02 eV (1.1%), where the percentages are of those energies' mean size. Its low work function can bring the program's warning of density in the vacuum, but 7.5 Å more vacuum moved the energies of HN(CH₃)₂, CH₃ and Br by at most 0.001 eV (0.1% of their binding).", "method": "Plane-wave PAW DFT in our DFT code. rev-vdW-DF2 made the structures and vibrations, from starts that learned potentials proposed, and r²SCAN+rVV10, optB88-vdW and RPBE are single points on those structures. optB88-vdW is close kin to rev-vdW-DF2, so their agreement shows little, and RPBE has no dispersion, so it binds large fragments too weakly. A star marks what is adsorbed. Each fragment is alone in its cell on a clean face, where a film that grows is crowded and rough. Energies are electronic, with no zero-point energy unless they say so. The slab is Sc32Si32, with its lowest 32 atoms held, in a cell of 1.16 nm² by 27.5 Å, with a dipole correction. Its k-mesh is 2×2 shifted for structures and 3×3 for energies, which are extrapolated from a Gaussian smearing of 0.2 eV. Each energy had a search for lower electronic states. rev-vdW-DF2's also tested for a magnet, and the other methods have spin only where it found one. Wavenumbers are with the slab held still, so by the reduced mass the stretch of a bond to one of its atoms is too low, by up to about half where that atom is much the lighter. Reactants and products are each at their lowest found, and apart, from runs that aren't among those timed here. Free molecules and solids were relaxed in rev-vdW-DF2 too, in cells and meshes of their own, and each method has one cutoff for them and the slab. Atoms count as bonded within 1.22 times the sum of their covalent radii plus 0.1 Å, and hollows of different stacking aren't told apart.", "search": "The learned potential PET-MAD began 18 scans and 40 guesses with the bonds half made, and refined the lowest, which it also tried at 24 other places. Another learned potential climbed from 32 copies of the lowest tops. DFT tried 4 of the lowest paths, and a lower one may exist. Moves between sites and conformers are taken to be faster than the step. One calculator jumped between all these structures, which is the likely cause of any warning on its trajectory's energy.", "known_errors": ["Against 15 barriers of small molecules on Ru, Rh, Ir and NiAl, derived from measurements (three are those of functionals that match molecular beams, one of them RPBE), the mean absolute error was 0.41 eV (46% of the mean size) in rev-vdW-DF2, 0.50 (55%) in r²SCAN+rVV10, 0.35 (39%) in optB88-vdW and 0.16 (18%) in RPBE. On average rev-vdW-DF2 put the 7 from the gas 0.56 eV (77%) too low, the 5 splittings on the surface 0.29 eV (31%) too low and the 3 recombinations 0.28 eV (22%) too high. In rev-vdW-DF2, 29 differences between them of over 0.2 eV (0.87 on average) were 58% off, and 86% had the right sign. So rev-vdW-DF2 missed our pass mark (0.2 eV and 25%, with differences under 50% off and 85% right in sign). RPBE met it. Trends between faces are barely tested. No measured case had a halogen, a precursor or a large ligand, or was on Mo or a silicide.", "A random 162 steps were searched again on PET-MAD alone, about three times as hard and from another seed. In rev-vdW-DF2 its top was over 0.1 eV lower (about 14% of a typical barrier) in 24, and that much higher in 11. Only 10 of the lower ones were converged saddles that lead to the products, and those were at most 0.5 eV lower.", "As a test of the program alone, VASP made r²SCAN+rVV10 single points on the same structures for 1099 steps of smaller fragments without spin. Its barriers differed from our DFT code's by a mean 0.004 eV (0.6% of their mean size), and by at most 0.03."], "outcome": "The top is a saddle that was converged on DFT's forces, with a negative curvature along its mode. DFT relaxations from its two sides gave the structures before and after it. Those could stop at 0.05 eV/Å, so either may be a shelf and no true minimum.", "top_above_the_reactants_eV": {"rev-vdW-DF2": 1.06, "r²SCAN+rVV10": 1.13, "optB88-vdW": 1.08, "RPBE": 1.28, "range": "0.22 eV, 19% of their mean size (0.07 eV without RPBE)"}, "top_above_the_free_molecule_eV": {"rev-vdW-DF2": 0.49, "r²SCAN+rVV10": 0.52, "optB88-vdW": 0.45, "RPBE": 1.43, "range": "0.98 eV, 136% of their mean size (0.07 eV without RPBE)", "signs": "agree"}, "reaction_energy_eV": {"rev-vdW-DF2": -0.09, "r²SCAN+rVV10": -0.1, "optB88-vdW": -0.15, "RPBE": 0.17, "range": "0.32 eV, 251% of their mean size (0.06 eV without RPBE)", "signs": "differ, but only by RPBE's"}, "rates": {"about": "By transition-state theory, at kT/h over the highest in free energy of the top and the two sides, with no tunnelling, diffusion or count of equivalent paths. Where two fragments meet, a constant is per site, and is to be multiplied by both coverages. The adsorbate's atoms vibrate harmonically on a rigid slab, with imaginary modes and those under 50 cm⁻¹ raised to that, which understates the entropy of what is loosely bound.", "°C": [200, 300, 400], "forward": {"rev-vdW-DF2_zero_point_change_to_the_top_eV": -0.23, "rev-vdW-DF2_prefactor_over_the_top_at_300_°C_per_s": "3.4e+12", "log10_rate_constant_per_s": {"rev-vdW-DF2": [3.6, 5.2, 6.4], "r²SCAN+rVV10": [2.8, 4.6, 5.8], "optB88-vdW": [3.4, 5.0, 6.2], "RPBE": [1.2, 3.2, 4.7], "range": [2.4, 2.0, 1.7], "range_without_RPBE": [0.8, 0.6, 0.6]}}, "backward": {"rev-vdW-DF2_zero_point_change_to_the_top_eV": -0.03, "rev-vdW-DF2_prefactor_over_the_top_at_300_°C_per_s": "1.4e+13", "log10_rate_constant_per_s": {"rev-vdW-DF2": [1.2, 3.3, 4.8], "r²SCAN+rVV10": [0.4, 2.6, 4.2], "optB88-vdW": [0.4, 2.6, 4.2], "RPBE": [1.6, 3.6, 5.1], "range": [1.2, 1.0, 0.9], "range_without_RPBE": [0.8, 0.7, 0.6]}}, "from_the_gas": {"about": "Of an ideal gas that is trapped at every collision, and then either leaves or takes this step, on 15 sites a nm².", "collisions_per_site_and_s_at_10_Pa": [9600.0, 8800.0, 8100.0], "log10_chance_per_collision": {"rev-vdW-DF2": [-7.7, -7.0, -6.5], "r²SCAN+rVV10": [-8.1, -7.3, -6.7], "optB88-vdW": [-7.3, -6.7, -6.2], "RPBE": [-17.8, -15.3, -13.5], "range": [10.5, 8.6, 7.3], "range_without_RPBE": [0.8, 0.6, 0.5]}}}, "in_rev-vdW-DF2": {"apart": {"cyclo[CH2CH2CH2CH2CH2]*": "no bond to the slab", "cyclo[CH2CH2CH2CH2CH]*": "C to 2 Sc; C to 1 Sc (×2); H to 1 Sc (×2)", "H*": "H to 2 Sc"}, "along_the_path": {"before": {"eV_against_the_top_on_the_structures_mesh": -1.06, "parting_C13–H15_Å": 1.11, "bonded": "no bond to the slab"}, "top": {"eV_against_the_top_on_the_structures_mesh": 0.0, "parting_C13–H15_Å": 1.75, "bonded": "H to 1 Sc; C to 1 Sc; H to 1 Sc and 1 Si"}, "after": {"eV_against_the_top_on_the_structures_mesh": -0.59, "parting_C13–H15_Å": 3.04, "bonded": "C to 1 Sc (×2); H to 1 Sc (×2); C to 2 Sc; H to 2 Sc"}}, "at_the_top": {"bonds_to_the_slab_Å": {"H3–Sc(s)": [2.26], "C13–Sc(s)": [2.34], "H15–Si(s)": [1.88], "H15–Sc(s)": [1.97]}, "own_bonds_Å": {"C1–C4": 1.54, "C4–C7": 1.53, "C7–C10": 1.54, "C1–C13": 1.52, "C10–C13": 1.54}, "bader_charge_e": -0.78, "bader_charges_e": {"C1": -0.03, "C4": 0.04, "C7": 0.04, "C10": 0.04, "C13": -0.27}, "work_function_eV": {"clean": 2.93, "with_it": 2.86}, "d_band_centre_of_the_bonded_atoms_when_clean_eV": 1.38, "largest_move_of_a_slab_atom_Å": 0.1, "wavenumbers_cm-1": "894i 48 59 73 135 146 185 287 420 550 643 706 828 849 859 888 900 909 968 985 1012 1047 1115 1141 1162 1201 1213 1241 1271 1281 1290 1293 1433 1434 1448 1472 2534 2731 2876 2905 2906 2932 2938 2982 2993", "structure_Å": "C1 0.00 0.00 2.53; H2 1.04 -0.35 2.40; H3 -0.20 0.87 1.83; C4 -0.29 0.54 3.94; H5 0.05 1.57 4.09; H6 0.20 -0.09 4.69; C7 -1.81 0.38 4.04; H8 -2.20 0.45 5.07; H9 -2.30 1.18 3.45; C10 -2.08 -0.99 3.38; H11 -1.95 -1.79 4.13; H12 -3.12 -1.08 3.01; C13 -1.03 -1.09 2.26; H14 -0.54 -2.10 2.25; H15 -1.95 -0.30 1.00; Sc(s) 1.18 0.73 0.05; Sc(s) -1.30 -1.92 0.09; Si(s) -1.50 0.76 -0.49"}}, "notes": ["In RPBE the reactant lies above the free molecule at this structure, so that method's rates here mean little.", "No barrier was sought between the gas and its adsorbed state."], "run_times": ["a search for a fragment's poses with the learned potential PET-MAD (79 atoms): 533 s on 16 vCPUs (AMD EPYC).", "a search for a step's saddles with the learned potential PET-MAD (79 atoms): 866 s on 16 vCPUs (AMD EPYC).", "rev-vdW-DF2 search for a saddle and its ends in our DFT code, with the learned potential PET-MAD choosing the steps, 2 runs (79 atoms): 463 to 596 s each on 16 vCPUs (AMD EPYC).", "rev-vdW-DF2 relaxation of a slab in our DFT code (64 atoms): 66 s on 16 vCPUs (Intel Xeon).", "rev-vdW-DF2 single point on a slab in our DFT code, with a search for lower electronic states, 3 runs (64 to 79 atoms): 44 to 457 s each on 16 vCPUs (AMD EPYC, Intel Xeon).", "r²SCAN+rVV10 single point on a slab in our DFT code, with a search for lower electronic states, 2 runs (64 to 79 atoms): 309 to 372 s each on 16 vCPUs (Intel Xeon).", "optB88-vdW single point on a slab in our DFT code, with a search for lower electronic states, 2 runs (64 to 79 atoms): 57 to 73 s each on 16 vCPUs (Intel Xeon).", "RPBE single point on a slab in our DFT code, with a search for lower electronic states, 2 runs (64 to 79 atoms): 38 to 114 s each on 16 vCPUs (AMD EPYC, Intel Xeon).", "searches for saddles and their ends with a learned potential, and not DFT (79 atoms): 37 s on one shared H100.", "rev-vdW-DF2 force constants of an adsorbate by finite differences in our DFT code, 3 runs (79 atoms): 420 to 765 s each on 16 vCPUs (AMD EPYC, Intel Xeon)."]}